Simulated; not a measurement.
{"material": "TiN(001) on Hf-ended HfB₂(0001) (aluminium diboride structure)", "family": "metal films on borides", "design": {"metal": "TiN(001)", "substrate": "HfB2(0001):Hf"}, "interface": "TiN(001) on Hf-ended HfB₂(0001) (aluminium diboride structure)", "metal_structure": "rock salt", "model": "A clean film on a clean face, at 0 K. It is strained to a common cell with at least six of its atoms to a layer, and never to a smaller one or a multiple of that, even where the two lattices match, so it usually meets the face at many different sites. The work of adhesion is the work to part them, or twice the metal's surface energy if that is less. The contact angle follows from it by the Young–Dupré equation.", "method": "r²SCAN+rVV10 with PAW at 450 eV, in the DFT code. The learned potential PET-MAD searched for the face's reconstruction and the film's placing, and DFT relaxed the lowest that it found, with the ceramic's lower half held and the film's outer layers rigid. There is no dipole correction. Each material's crystal and surface energy, and an insulator's band edges, were calculated once beforehand, and aren't among this design's timed runs.", "check_against_measurements": {"summary": "The work of adhesion was compared with published wetting, mostly read at second hand (Samsonov 1973, Passerone 2006 and 2007, and others). Nearly all is of liquid drops, whose works were divided by 0.78, the median ratio of the liquids' measured tensions to the calculated surface energies. On 18 pairs, changes were 1.21 J/m² off, against 1.36 for predicting none. All 18 were calculated to wet fully, though 13 were measured at over 90°, perhaps on oxidised faces. Each value is then twice the metal's surface energy, whatever the substrate. With one disputed pair, Cu on TiB₂, the method is no better than predicting no change. The height is unchecked. Those pairs are all on TiB₂, ZrB₂ and HfB₂, so the other borides are unchecked, as are films of Sb, Bi and compounds.", "properties": {"work of adhesion": {"bar": "missed, with an error in a change of 1.21 J/m² where at most 0.45 was allowed, and 55% of signs right where 80% were needed", "least_change_taken_as_resolved": "1.3 J/m²"}}}, "warnings": ["The film is perfectly ordered, and none of its elements is let gather at a face. Its contact angle is only formal."], "work_of_adhesion_J_per_m2": 2.89, "work_to_part_J_per_m2": 2.89, "work_to_part_before_sides_relax_J_per_m2": 3.89, "work_to_part_by_PET_MAD_J_per_m2": 2.51, "contact_angle_degrees": 52, "metal_surface_energy_J_per_m2": 1.78, "ceramic_surface_energy_mean_of_both_faces_J_per_m2": 4.41, "first_layer_above_highest_ceramic_atom_angstrom": 2.24, "first_layer_to_nearest_ceramic_atom": {"N–Hf": {"least_angstrom": 2.29, "mean_angstrom": 2.41}, "N–B": {"least_angstrom": 3.29, "mean_angstrom": 4.0}, "Ti–Hf": {"least_angstrom": 2.67, "mean_angstrom": 2.83}, "Ti–B": {"least_angstrom": 4.17, "mean_angstrom": 4.24}}, "in_the_top_angstrom_of_a_cell_of_the_bare_face": "1 Hf", "area_angstrom2": 102.0, "film_principal_strains": [0.0484, -0.0095], "angle_as_laid_between_film_shortest_in_plane_bond_and_face_shortest_repeat_degrees": 3.2, "k_mesh": [3, 3, 1], "structure_relaxed_by_PET_MAD": {"cell_angstrom": [[-4.699, 8.138, 0.0], [-7.831, -8.138, 0.0], [0.0, 0.0, 28.301]], "elements": ["Hf", "Hf", "Hf", "Hf", "Hf", "Hf", "Hf", "Hf", "Hf", "Hf", "Hf", "Hf", "B", "B", "B", "B", "B", "B", "B", "B", "B", "B", "B", "B", "B", "B", "B", "B", "B", "B", "B", "B", "B", "B", "B", "B", "Hf", "Hf", "Hf", "Hf", "Hf", "Hf", "Hf", "Hf", "Hf", "Hf", "Hf", "Hf", "B", "B", "B", "B", "B", "B", "B", "B", "B", "B", "B", "B", "B", "B", "B", "B", "B", "B", "B", "B", "B", "B", "B", "B", "Hf", "Hf", "Hf", "Hf", "Hf", "Hf", "Hf", "Hf", "Hf", "Hf", "Hf", "Hf", "B", "B", "B", "B", "B", "B", "B", "B", "B", "B", "B", "B", "B", "B", "B", "B", "B", "B", "B", "B", "B", "B", "B", "B", "Ti", "Ti", "Ti", "Ti", "Ti", "Ti", "Ti", "Ti", "Ti", "Ti", "Ti", "N", "N", "N", "N", "N", "N", "N", "N", "N", "N", "N", "Ti", "Ti", "Ti", "Ti", "Ti", "Ti", "Ti", "Ti", "Ti", "Ti", "Ti", "N", "N", "N", "N", "N", "N", "N", "N", "N", "N", "N", "Ti", "Ti", "Ti", "Ti", "Ti", "Ti", "Ti", "Ti", "Ti", "Ti", "Ti", "N", "N", "N", "N", "N", "N", "N", "N", "N", "N", "N", "Ti", "Ti", "Ti", "Ti", "Ti", "Ti", "Ti", "Ti", "Ti", "Ti", "Ti", "N", "N", "N", "N", "N", "N", "N", "N", "N", "N", "N"], "positions_angstrom": [[-9.296, -0.147, 13.947], [-7.912, 2.6, 14.163], [-6.188, 5.545, 14.168], [-7.701, -2.764, 14.091], [-6.247, -0.084, 14.052], [-4.845, 2.8, 14.169], [-10.958, -2.591, 14.071], [-6.271, -5.533, 14.061], [-4.556, -2.795, 14.169], [-3.149, 0.089, 14.058], [-9.531, -5.365, 14.091], [-12.628, 0.158, 13.95], [-9.368, -1.842, 12.33], [-7.807, 0.875, 12.356], [-6.284, 3.632, 12.394], [-7.835, -4.527, 12.367], [-6.221, -1.845, 12.372], [-4.715, 0.926, 12.386], [-3.17, 3.656, 12.387], [-10.957, 0.899, 12.326], [-4.681, -4.55, 12.375], [-3.122, -1.804, 12.381], [-1.608, 0.952, 12.312], [-4.706, 6.364, 12.353], [-7.79, -0.949, 12.31], [-6.275, 1.806, 12.381], [-4.717, 4.554, 12.379], [-6.229, -3.651, 12.385], [-4.682, -0.923, 12.386], [-3.176, 1.849, 12.374], [-9.395, -3.607, 12.369], [-9.389, 1.778, 12.35], [-7.812, 4.508, 12.394], [-1.59, -0.87, 12.36], [-7.86, -6.294, 12.329], [-10.968, -0.895, 12.329], [-9.389, -0.007, 10.616], [-7.826, 2.711, 10.627], [-6.271, 5.432, 10.628], [-7.816, -2.728, 10.623], [-6.251, -0.005, 10.628], [-4.712, 2.725, 10.632], [-3.139, 5.428, 10.625], [-6.26, -5.424, 10.624], [-4.686, -2.72, 10.632], [-3.146, 0.009, 10.628], [-1.583, 2.732, 10.624], [-0.01, 0.01, 10.616], [-9.397, -1.808, 8.891], [-7.831, 0.904, 8.891], [-6.265, 3.617, 8.891], [-7.831, -4.521, 8.891], [-6.265, -1.808, 8.891], [-4.698, 0.904, 8.891], [-3.132, 3.617, 8.891], [-10.963, 0.904, 8.891], [-4.698, -4.521, 8.891], [-3.132, -1.808, 8.891], [-1.566, 0.904, 8.891], [-4.698, 6.33, 8.891], [-7.831, -0.904, 8.891], [-6.265, 1.808, 8.891], [-4.698, 4.521, 8.891], [-6.265, -3.617, 8.891], [-4.698, -0.904, 8.891], [-3.132, 1.808, 8.891], [-9.397, -3.617, 8.891], [-9.397, 1.808, 8.891], [-7.831, 4.521, 8.891], [-1.566, -0.904, 8.891], [-7.831, -6.33, 8.891], [-10.963, -0.904, 8.891], [-9.397, 0.0, 7.114], [-7.831, 2.713, 7.114], [-6.265, 5.425, 7.114], [-7.831, -2.713, 7.114], [-6.265, -0.0, 7.114], [-4.698, 2.713, 7.114], [-3.132, 5.425, 7.114], [-6.265, -5.425, 7.114], [-4.698, -2.713, 7.114], [-3.132, 0.0, 7.114], [-1.566, 2.713, 7.114], [0.0, 0.0, 7.114], [-9.396, -1.808, 5.5], [-7.83, 0.905, 5.5], [-6.264, 3.617, 5.5], [-7.83, -4.521, 5.5], [-6.264, -1.808, 5.5], [-4.698, 0.905, 5.5], [-3.132, 3.617, 5.5], [-10.962, 0.905, 5.5], [-4.698, -4.521, 5.5], [-3.132, -1.808, 5.5], [-1.566, 0.905, 5.5], [-4.698, 6.33, 5.5], [-7.832, -0.905, 5.5], [-6.265, 1.808, 5.5], [-4.699, 4.521, 5.5], [-6.265, -3.617, 5.5], [-4.699, -0.905, 5.5], [-3.133, 1.808, 5.5], [-9.398, -3.617, 5.5], [-9.398, 1.808, 5.5], [-7.832, 4.521, 5.5], [-1.567, -0.905, 5.5], [-7.832, -6.33, 5.5], [-10.964, -0.905, 5.5], [-12.478, -0.62, 16.521], [-7.785, 6.842, 16.57], [-7.052, 4.062, 16.557], [-9.99, 3.455, 16.586], [-12.91, 2.624, 16.552], [-15.869, 1.797, 16.538], [-10.774, 6.332, 16.537], [-13.73, 5.477, 16.551], [-11.955, -3.463, 16.591], [-11.032, 9.414, 16.561], [-9.462, 0.611, 16.519], [-13.762, -2.296, 16.436], [-8.952, 5.22, 16.457], [-8.182, 2.288, 16.435], [-11.181, 1.581, 16.348], [-14.059, 0.941, 15.51], [-9.402, 8.132, 16.261], [-11.875, 4.486, 16.417], [-14.764, 3.637, 16.418], [-5.159, 2.905, 16.456], [-12.552, 7.214, 15.514], [-10.759, -1.602, 16.355], [-10.686, -1.484, 18.559], [-13.698, -2.219, 18.578], [-5.246, 2.931, 18.599], [-8.25, 2.204, 18.577], [-11.262, 1.464, 18.562], [-14.241, 0.704, 18.684], [-8.873, 5.187, 18.6], [-11.838, 4.483, 18.58], [-14.809, 3.635, 18.581], [-9.41, 8.131, 18.542], [-12.405, 7.416, 18.683], [-12.475, -0.388, 18.549], [-7.644, 7.002, 18.607], [-7.056, 4.061, 18.6], [-10.048, 3.338, 18.607], [-13.017, 2.577, 18.591], [-16.008, 1.818, 18.6], [-10.634, 6.302, 18.599], [-13.625, 5.542, 18.589], [-11.896, -3.356, 18.609], [-11.17, 9.255, 18.604], [-9.468, 0.369, 18.547], [-12.467, -0.379, 20.688], [-7.626, 7.019, 20.688], [-7.057, 4.06, 20.688], [-10.047, 3.32, 20.688], [-13.037, 2.58, 20.688], [-16.027, 1.84, 20.688], [-10.616, 6.279, 20.688], [-13.606, 5.539, 20.688], [-11.898, -3.339, 20.688], [-11.186, 9.238, 20.688], [-9.477, 0.36, 20.688], [-13.677, -2.229, 20.689], [-8.836, 5.169, 20.689], [-8.267, 2.21, 20.689], [-11.257, 1.47, 20.689], [-14.247, 0.73, 20.689], [-9.406, 8.129, 20.689], [-11.826, 4.43, 20.689], [-14.816, 3.69, 20.689], [-5.277, 2.95, 20.689], [-12.396, 7.389, 20.689], [-10.687, -1.489, 20.689], [-10.687, -1.489, 22.801], [-13.677, -2.229, 22.801], [-5.277, 2.95, 22.801], [-8.267, 2.21, 22.801], [-11.257, 1.47, 22.801], [-14.247, 0.73, 22.801], [-8.836, 5.169, 22.801], [-11.826, 4.43, 22.801], [-14.816, 3.69, 22.801], [-9.406, 8.129, 22.801], [-12.396, 7.389, 22.801], [-12.467, -0.379, 22.801], [-7.626, 7.019, 22.801], [-7.057, 4.06, 22.801], [-10.047, 3.32, 22.801], [-13.037, 2.58, 22.801], [-16.027, 1.84, 22.801], [-10.616, 6.279, 22.801], [-13.606, 5.539, 22.801], [-11.898, -3.339, 22.801], [-11.186, 9.238, 22.801], [-9.477, 0.36, 22.801]]}, "structure_relaxed_by_DFT": {"cell_angstrom": [[-4.699, 8.138, 0.0], [-7.831, -8.138, 0.0], [0.0, 0.0, 28.301]], "elements": ["Hf", "Hf", "Hf", "Hf", "Hf", "Hf", "Hf", "Hf", "Hf", "Hf", "Hf", "Hf", "B", "B", "B", "B", "B", "B", "B", "B", "B", "B", "B", "B", "B", "B", "B", "B", "B", "B", "B", "B", "B", "B", "B", "B", "Hf", "Hf", "Hf", "Hf", "Hf", "Hf", "Hf", "Hf", "Hf", "Hf", "Hf", "Hf", "B", "B", "B", "B", "B", "B", "B", "B", "B", "B", "B", "B", "B", "B", "B", "B", "B", "B", "B", "B", "B", "B", "B", "B", "Hf", "Hf", "Hf", "Hf", "Hf", "Hf", "Hf", "Hf", "Hf", "Hf", "Hf", "Hf", "B", "B", "B", "B", "B", "B", "B", "B", "B", "B", "B", "B", "B", "B", "B", "B", "B", "B", "B", "B", "B", "B", "B", "B", "Ti", "Ti", "Ti", "Ti", "Ti", "Ti", "Ti", "Ti", "Ti", "Ti", "Ti", "N", "N", "N", "N", "N", "N", "N", "N", "N", "N", "N", "Ti", "Ti", "Ti", "Ti", "Ti", "Ti", "Ti", "Ti", "Ti", "Ti", "Ti", "N", "N", "N", "N", "N", "N", "N", "N", "N", "N", "N", "Ti", "Ti", "Ti", "Ti", "Ti", "Ti", "Ti", "Ti", "Ti", "Ti", "Ti", "N", "N", "N", "N", "N", "N", "N", "N", "N", "N", "N", "Ti", "Ti", "Ti", "Ti", "Ti", "Ti", "Ti", "Ti", "Ti", "Ti", "Ti", "N", "N", "N", "N", "N", "N", "N", "N", "N", "N", "N"], "positions_angstrom": [[-9.296, -0.15, 13.982], [-7.899, 2.623, 14.146], [-6.198, 5.513, 14.147], [-7.697, -2.758, 14.123], [-6.263, -0.09, 14.055], [-4.838, 2.782, 14.164], [-10.953, -2.6, 14.061], [-6.277, -5.538, 14.059], [-4.561, -2.785, 14.163], [-3.134, 0.087, 14.055], [-9.534, -5.38, 14.123], [-12.63, 0.15, 13.984], [-9.37, -1.838, 12.339], [-7.814, 0.876, 12.367], [-6.277, 3.626, 12.4], [-7.838, -4.525, 12.383], [-6.228, -1.845, 12.373], [-4.714, 0.92, 12.396], [-3.161, 3.65, 12.4], [-10.962, 0.896, 12.352], [-4.684, -4.549, 12.387], [-3.125, -1.806, 12.386], [-1.603, 0.948, 12.33], [-4.703, 6.359, 12.367], [-7.794, -0.948, 12.33], [-6.273, 1.805, 12.386], [-4.714, 4.549, 12.388], [-6.237, -3.651, 12.399], [-4.683, -0.921, 12.396], [-3.169, 1.843, 12.374], [-9.391, -3.613, 12.383], [-9.394, 1.778, 12.366], [-7.819, 4.511, 12.4], [-1.583, -0.876, 12.368], [-7.859, -6.301, 12.339], [-10.965, -0.896, 12.352], [-9.39, -0.008, 10.627], [-7.829, 2.707, 10.637], [-6.267, 5.43, 10.637], [-7.816, -2.729, 10.633], [-6.254, -0.008, 10.635], [-4.714, 2.722, 10.642], [-3.136, 5.43, 10.634], [-6.262, -5.43, 10.634], [-4.684, -2.722, 10.642], [-3.144, 0.007, 10.635], [-1.582, 2.728, 10.633], [-0.007, 0.008, 10.627], [-9.397, -1.808, 8.891], [-7.831, 0.904, 8.891], [-6.265, 3.617, 8.891], [-7.831, -4.521, 8.891], [-6.265, -1.808, 8.891], [-4.698, 0.904, 8.891], [-3.132, 3.617, 8.891], [-10.963, 0.904, 8.891], [-4.698, -4.521, 8.891], [-3.132, -1.808, 8.891], [-1.566, 0.904, 8.891], [-4.698, 6.33, 8.891], [-7.831, -0.904, 8.891], [-6.265, 1.808, 8.891], [-4.698, 4.521, 8.891], [-6.265, -3.617, 8.891], [-4.698, -0.904, 8.891], [-3.132, 1.808, 8.891], [-9.397, -3.617, 8.891], [-9.397, 1.808, 8.891], [-7.831, 4.521, 8.891], [-1.566, -0.904, 8.891], [-7.831, -6.33, 8.891], [-10.963, -0.904, 8.891], [-9.397, 0.0, 7.114], [-7.831, 2.713, 7.114], [-6.265, 5.425, 7.114], [-7.831, -2.713, 7.114], [-6.265, 0.0, 7.114], [-4.698, 2.713, 7.114], [-3.132, 5.425, 7.114], [-6.265, -5.425, 7.114], [-4.698, -2.713, 7.114], [-3.132, 0.0, 7.114], [-1.566, 2.713, 7.114], [0.0, 0.0, 7.114], [-9.396, -1.808, 5.5], [-7.83, 0.905, 5.5], [-6.264, 3.617, 5.5], [-7.83, -4.521, 5.5], [-6.264, -1.808, 5.5], [-4.698, 0.905, 5.5], [-3.132, 3.617, 5.5], [-10.962, 0.905, 5.5], [-4.698, -4.521, 5.5], [-3.132, -1.808, 5.5], [-1.566, 0.905, 5.5], [-4.698, 6.33, 5.5], [-7.832, -0.905, 5.5], [-6.265, 1.808, 5.5], [-4.699, 4.521, 5.5], [-6.265, -3.617, 5.5], [-4.699, -0.905, 5.5], [-3.133, 1.808, 5.5], [-9.398, -3.617, 5.5], [-9.398, 1.808, 5.5], [-7.832, 4.521, 5.5], [-1.567, -0.905, 5.5], [-7.832, -6.33, 5.5], [-10.964, -0.905, 5.5], [-12.518, -0.696, 16.518], [-7.747, 6.861, 16.554], [-7.051, 4.064, 16.559], [-9.976, 3.484, 16.568], [-12.873, 2.655, 16.543], [-15.887, 1.776, 16.542], [-10.743, 6.353, 16.542], [-13.762, 5.463, 16.542], [-11.957, -3.493, 16.568], [-11.056, 9.403, 16.552], [-9.414, 0.687, 16.518], [-13.757, -2.32, 16.434], [-8.937, 5.242, 16.454], [-8.176, 2.312, 16.432], [-11.15, 1.628, 16.343], [-14.079, 0.846, 15.621], [-9.4, 8.133, 16.246], [-11.876, 4.535, 16.407], [-14.756, 3.593, 16.409], [-5.165, 2.886, 16.454], [-12.544, 7.296, 15.627], [-10.782, -1.64, 16.346], [-10.688, -1.492, 18.548], [-13.685, -2.232, 18.572], [-5.235, 2.919, 18.582], [-8.248, 2.221, 18.572], [-11.246, 1.48, 18.549], [-14.23, 0.702, 18.687], [-8.868, 5.207, 18.583], [-11.833, 4.491, 18.567], [-14.8, 3.635, 18.568], [-9.401, 8.132, 18.544], [-12.403, 7.425, 18.686], [-12.467, -0.373, 18.536], [-7.63, 7.002, 18.587], [-7.051, 4.063, 18.595], [-10.034, 3.365, 18.591], [-13.014, 2.568, 18.566], [-15.99, 1.816, 18.586], [-10.643, 6.309, 18.586], [-13.618, 5.558, 18.566], [-11.901, -3.377, 18.591], [-11.172, 9.262, 18.586], [-9.467, 0.361, 18.535], [-12.462, -0.376, 20.677], [-7.621, 7.022, 20.677], [-7.052, 4.063, 20.677], [-10.042, 3.323, 20.677], [-13.032, 2.584, 20.677], [-16.021, 1.844, 20.677], [-10.611, 6.283, 20.677], [-13.601, 5.543, 20.677], [-11.892, -3.335, 20.677], [-11.18, 9.242, 20.677], [-9.472, 0.364, 20.677], [-13.672, -2.225, 20.677], [-8.831, 5.173, 20.677], [-8.262, 2.214, 20.677], [-11.252, 1.474, 20.677], [-14.242, 0.734, 20.677], [-9.401, 8.132, 20.677], [-11.821, 4.433, 20.677], [-14.811, 3.693, 20.677], [-5.272, 2.953, 20.677], [-12.391, 7.392, 20.677], [-10.682, -1.486, 20.677], [-10.682, -1.486, 22.789], [-13.672, -2.225, 22.789], [-5.272, 2.953, 22.789], [-8.262, 2.214, 22.789], [-11.252, 1.474, 22.789], [-14.242, 0.734, 22.789], [-8.831, 5.173, 22.789], [-11.821, 4.433, 22.789], [-14.811, 3.693, 22.789], [-9.401, 8.132, 22.789], [-12.391, 7.392, 22.789], [-12.462, -0.376, 22.789], [-7.621, 7.022, 22.789], [-7.052, 4.063, 22.789], [-10.042, 3.323, 22.789], [-13.032, 2.584, 22.789], [-16.021, 1.844, 22.789], [-10.611, 6.283, 22.789], [-13.601, 5.543, 22.789], [-11.892, -3.335, 22.789], [-11.18, 9.242, 22.789], [-9.472, 0.364, 22.789]]}, "run_times": ["search of a film's placings with PET-MAD (196 atoms): 158 s on 16 vCPUs (AMD EPYC).", "r²SCAN+rVV10 relaxation of a slab, 5 runs (88 to 196 atoms): 47 to 727 s each on 16 vCPUs (AMD EPYC, Intel Xeon)."]}